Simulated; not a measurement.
{"formula": "CaIn2S4", "space_group": "Cccm", "property": "electric field gradients and quadrupole couplings", "method": {"name": "r²SCAN", "program": "dft", "known_error": "In our tests on 74 crystals, 83 quadrupole couplings of various elements lay typically 10% from the measured ones, and within 25% four times in five, though small ones can be far off."}, "notes": ["The gradients are for atoms at rest. Vzz is the tensor's principal value of largest size. A coupling is the size of eQVzz/h, for the isotope's tabulated quadrupole moment Q (Stone, IAEA, INDC(NDS)-0833, 2021). A site's number counts its element's sites in the structure's order.", "Spin–orbit coupling is left out, which can move the gradients at and beside In. In our tests it moved some heavy elements' by next to nothing, and Bi's in Bi₂Se₃ by over half.", "The remaining notes are on the crystal's structure and ground state.", "The gap in r²SCAN is typically 20 to 30% too narrow, by our tests."], "caution": "Some of these results are doubtful; see the notes after them.", "structure": {"cell": {"a": 6.544, "b": 10.208, "c": 10.259}, "sites": [["Ca", "4a", 0, 0, 0.25], ["In", "8l", 0.0036, 0.2813, 0], ["S", "8k", 0.25, 0.25, 0.1818], ["S", "8l", 0.2117, 0.9292, 0]], "relaxed_in": "r²SCAN", "starting_structure": "a calculated one from the Open Quantum Materials Database"}, "values": {"sites": {"Ca": {"Vzz_1e21_V_per_m2": -1.32, "asymmetry": 0.39, "isotope": "43Ca", "quadrupole_coupling_size_MHz": 1.3, "highest_NQR_line_MHz": 0.274}, "In": {"Vzz_1e21_V_per_m2": -10.9, "asymmetry": 0.66, "Vzz_axis": "at 14° to its shortest bond (to S)", "isotope": "115In", "quadrupole_coupling_size_MHz": 204, "highest_NQR_line_MHz": 32.8}, "S1": {"Vzz_1e21_V_per_m2": -8.68, "asymmetry": 0.42, "isotope": "33S", "quadrupole_coupling_size_MHz": 14.6, "highest_NQR_line_MHz": 7.5}, "S2": {"Vzz_1e21_V_per_m2": -8.82, "asymmetry": 0.82, "isotope": "33S", "quadrupole_coupling_size_MHz": 14.8, "highest_NQR_line_MHz": 8.19}}}, "ground_state": {"method": "r²SCAN", "program": "dft", "energy_above_hull_meV_per_atom": 41, "magnetic_order": "none"}, "notes_on_the_results": {"notes": ["By Löwdin's projections, In's p orbital along the axis of Vzz holds 0.53 electrons, and the two across it 0.49 each on average. These counts move charge from anions to cations, so they compare only between sites with like neighbours, and to about 0.03 electron. In our tests an imbalance of under 0.2 electron followed the gradient poorly.", "Where the asymmetry is near 1, Vzz's sign and axis say little."]}, "run_times": {"this_property": ["r²SCAN single point with electric field gradients (14 atoms, 108 k-points): 12 s on 4 vCPUs (AMD EPYC).", "r²SCAN single point (14 atoms, 108 k-points): 18 s on 4 vCPUs (AMD EPYC).", "Together these used 2.0 vCPU-minutes."]}}